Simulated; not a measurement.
{"formula": "K2SrAsS4", "space_group": "P1", "property": "effective masses", "method": {"name": "r²SCAN+rVV10 without spin–orbit coupling or phonons, as the bare bands' conductivity masses, averaged over each edge's carriers at 300 K", "program": "The DFT code and BoltzTraP2 26.3.1", "known_error": "We have no test on bands as narrow as its holes', whose masses depend strongly on the functional, and whose real carriers often hop as small polarons, while in our tests the electrons' masses of 12 semiconductors were 8% off HSE06's."}, "notes": ["A carrier's mass is the harmonic mean over directions.", "The distance to the next band is the least at one k-point, among the states within 0.1 eV of the edge.", "Coordinates of k are in the reciprocal axes of the conventional cell.", "The remaining notes are on the crystal's structure and ground state.", "The gap in r²SCAN+rVV10 is typically 20 to 30% too narrow, by our tests."], "values": {"electron_mass_mₑ": 1.6, "electron_masses_by_direction_mₑ": {"at 9° from [011]": 0.76, "at 22° from [10−1]": 2.1, "at 12° from [1−11]": 9.7}, "electron_density_of_states_mass_mₑ": 3.6, "effective_density_of_conduction_states_at_300_K_per_cm3": 1.7e+20, "conduction_bottom_at": "near k = (0.15, 0.24, −0.3)", "distance_to_the_next_conduction_band_eV": 0.73, "hole_mass_mₑ": 3.7, "hole_masses_by_direction_mₑ": {"at 5° from [10−1]": 2.0, "at 7° from b": 4.8, "at 16° from [1−11]": 11}, "hole_density_of_states_mass_mₑ": 4.8, "effective_density_of_valence_states_at_300_K_per_cm3": 2.6e+20, "valence_top_at": "near k = (0.35, 0.04, −0.13)", "distance_to_the_next_valence_band_eV": 0.06}, "structure": {"cell": {"a": 7.612, "b": 8.163, "c": 8.206, "alpha": 66.73, "beta": 75.2, "gamma": 78.68}, "sites": [["K", "1a", 0, 0, 0], ["K", "1a", 0.0045, 0.9433, 0.4921], ["K", "1a", 0.0486, 0.4836, 0.112], ["K", "1a", 0.5125, 0.9298, 0.4786], ["Sr", "1a", 0.553, 0.4146, 0.4417], ["Sr", "1a", 0.5738, 0.3945, 0.9225], ["As", "1a", 0.0651, 0.3877, 0.683], ["As", "1a", 0.5111, 0.922, 0.9941], ["S", "1a", 0.2129, 0.2773, 0.4688], ["S", "1a", 0.2567, 0.5722, 0.6788], ["S", "1a", 0.3167, 0.0921, 0.1192], ["S", "1a", 0.3724, 0.7626, 0.9169], ["S", "1a", 0.6841, 0.0996, 0.7572], ["S", "1a", 0.6891, 0.7548, 0.1777], ["S", "1a", 0.7611, 0.2308, 0.2142], ["S", "1a", 0.8308, 0.576, 0.5643]], "relaxed_in": "r²SCAN+rVV10", "starting_structure": "a calculated one from the Alexandria database"}, "ground_state": {"method": "r²SCAN+rVV10", "program": "dft", "energy_above_hull_meV_per_atom": 73, "magnetic_order": "none"}, "run_times": {"this_property": ["r²SCAN+rVV10 single point with band energies, 6 runs (16 atoms, 3×3×3 k-mesh): from 15 s (bands at 2 k-points) to 82 s (bands at 276 k-points) on 16 vCPUs (Intel Xeon), summing to 4.6 min.", "BoltzTraP2, band interpolation and Boltzmann transport (16 atoms, 5 bands, 579 irreducible k-points): 10 s on 4 vCPUs (Intel Xeon).", "Together these used 74 vCPU-minutes."]}}